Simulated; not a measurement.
{"defect": "a dangling bond on Si, backed by three O", "passivant": "B in place of the Si", "place": "3.6 Å into the amorphous SiO₂ from interface 2, strained Si₀.₇₅Ge₀.₂₅(001) under SiO₂", "stack": "SiO₂ on strained Si₀.₇₅Ge₀.₂₅(001)", "series": ["one dangling bond's passivants (at H113, a dangling bond on Si, backed by three O) in a stack of SiO₂ on strained Si₀.₇₅Ge₀.₂₅(001), by the passivant", "B in place of the Si on the dangling bonds in a stack of SiO₂ on strained Si₀.₇₅Ge₀.₂₅(001)", "B in place of the X (X is the site's own atom), at the dangling bond that H113 leaves in a stack of SiO₂ on Si(001) (model 3), and in stacks of the same bonding, by the channel's share of Ge"], "model": "The clean cell has 208 atoms and is 10.9 × 10.9 Å in the plane. It repeats 18 Å of Si₀.₇₅Ge₀.₂₅ and 12 Å of amorphous SiO₂, with no vacuum. In the plane the Si₀.₇₅Ge₀.₂₅ has r²SCAN's lattice constant of Si (a = 5.444 Å). The alloy is ordered, but its atoms that bond to the film's anions are all Si, and so are those that bear H. Its band edges are those of a 16-atom cell of another order, which in r²SCAN lay within 0.06 eV (about 10% of the gap) of the mean of six random 64-atom ones. The film is one small, fully bonded network of about 2.2 g/cm³, which stands in for the glass. The channel's atoms with one, two and three bonds to O number 2, 5 and 2 at interface 1, and 2, 5 and 0 at interface 2. The cell has the bonds of a model of SiO₂ on Si(001). That is one of 48 networks that were annealed by switching bonds under a model of springs, with six H atoms on chosen sorts of site. The learned potential PET-MAD relaxed the lowest, and r²SCAN chose among eight for a low energy, a clean gap, a small field in the channel and a usual density. The cell was aged until 47 anneals and pushes with PET-MAD proposed nothing that r²SCAN put 0.01 eV lower. r²SCAN then relaxed its atoms and its period. A real interface has many local structures, and this is only one. The disorder of so small a cell leaves a built-in field of about 0.5 V/nm in the film, in HSE06, which shifts its levels with depth. The alloy's order has two planes of pure Si and two of half Ge in turn, which a trend with depth will follow. The three planes beside interface 2 have no Ge.", "method": "Plane-wave PAW DFT in our DFT code, with waves that fade out about a cutoff of 510 eV and end at 561, the one k-point (¼, ¼, ¼) and 0.01 eV of Gaussian smearing. The meta-GGA r²SCAN and the screened hybrid HSE06 each relaxed all the atoms, at a fixed lattice. The learned potential PET-MAD, which knows no charge, relaxed 12 starts of the bare defect and 14 with the passivant, and proposed their forms. Rough neutral single points, and then the relaxed states' orbitals, suggested which charges could be stable with the Fermi level between about -1.6 and 2.5 eV on HSE06's scale below. No charge past ±4 was tried, nor past ±2 in a cell that differs from the clean one only by an O atom or an added H. r²SCAN relaxed the likeliest forms, and any that were built by rule, with the charge +1, 0 or −1 when bare and 0 or −2 with the passivant. HSE06 relaxed the lowest of them, and further starts. Each charge's lowest state was then solved again with a free spin and a search for lower electronic states. A charge counts only if it stays at the defect, and its periodic images are removed by this study's own solution of Komsa and Pasquarello's model for layered dielectrics. The single points are only of the charges that HSE06 holds. So small a cell can't show a shallow level. A layer's band edges are calculated apart, in the same functional on a k-mesh, and lined up by the potential at its inner atoms. They are the bulk material's, and lack a thin layer's confinement, though a monolayer's are those of the lone sheet. A crystal's have r²SCAN's shift from spin–orbit coupling, which nothing else has, and a glass's lie in the tails of its bands. No energy has vibrations or temperature.", "known_errors": "Against 10 measured activation energies of H₂'s reaction with dangling bonds and of the H's loss, with zero-point terms, HSE06 was 0.35 eV off on average (16% of their size). That missed our marks, but beat predicting no change between like cases. The others' mean misses were: HISS 0.36 eV (17%), r²SCAN 0.39 eV (18%). At the Si and Ge of a channel, its barriers counted from H₂ in the gas were on average 0.33 eV too low (21%), and its energies to free an H atom 0.48 eV too high (18%). Some of the measured barriers count from H₂ dissolved in the oxide, which could move that first error by 0.1 eV (6%) either way. Those are all in Si, SiGe, SiC or SiO₂, and no other material's, passivant's or step's energy was checked. r²SCAN's anharmonic X–H stretches were on average 2.6% from 12 measured ones, some of them on free surfaces. That failed our check, as it did no better between like cases than predicting no change. Against 10 measured levels of dangling bonds at Si and SiC under SiO₂, HSE06 was 0.58 eV off on average (28% of the gap). That failed our check, as it did no better between like cases than predicting no change. On Si its +1/0 levels were on average 0.31 eV too low (28%), and its 0/−1 levels 0.13 eV too high (12%). On SiC those of a C adatom over a second-layer C, which may not be the measured centre, were 2.01 eV too high (62%). Against 46 measured levels of main-group defects in bulk crystals, placed in the middle of such stacks' channels, HSE06 gave a value for 43, and was 0.13 eV off on average (7% of the gap). That missed our marks, but beat predicting no change between like cases. Against 24 measured levels of transition metals placed likewise, HSE06 was 0.18 eV off on average (13% of the gap). That passed our check. Against 9 measured levels in insulators, which are less surely assigned, HSE06 gave a value for 7, and was 0.54 eV off on average (8% of the insulator's calculated gap), mostly too low. That missed our marks, but beat predicting no change between like cases. Against 36 measured valence offsets at insulators, HSE06 was 0.73 eV off on average (36% of their size), mostly too low. That missed our marks, but beat predicting no change between like cases. HSE06's isotropic hyperfine couplings were a median of 22% from 9 measured ones. That missed our marks, but beat predicting no change between like cases. A 4×4 k-mesh moved r²SCAN's formation energies of seven defects by up to 0.03 eV (about 1%) in a stack on Si that is 12 Å wide, and a Si vacancy's by 0.18 eV (about 5%) in one of 11 Å. The search for forms had one round unless the method says two, and it can miss a lower one, above all in a glass. After one round, a harder search put some charge over 0.1 eV lower in r²SCAN in 18 of 70 random defects, by 0.55 eV on average (19% of those formation energies) and up to 1.3. After two, a third round did so in 8 of 50 others, by 0.47 eV on average (23% of those formation energies) and up to 1.0. A state with fewer than two unpaired electrons had our DFT code's light search for lower electronic states, and its standard one lowered none of 180 such states. In 139 defects, VASP's r²SCAN levels on the same structures differed by 0.02 eV on average (0.8% of the first layer's HSE06 gap). In 73 cases drawn at random, a wider search from another seed found a passivated form over 0.1 eV lower in r²SCAN for 21, by up to 3.44 eV (74% of its binding energy). In 69 cases, VASP's r²SCAN binding energy on the same structures differed by 0.03 eV on average (0.5%).", "notes": ["Bare: In r²SCAN the search found a lower electronic state for charge −1, whose energy is given without a relaxation of its own.", "Bare: In charge 0 the atoms ended in different forms in HSE06 and r²SCAN, so part of their difference is one of structure.", "Bare: The defect may have further levels in its own layer's wider gap, since a charge whose orbital lies in the bands of Si₀.₇₅Ge₀.₂₅ can't be kept on it here.", "Bare: At a level outside the gap of Si₀.₇₅Ge₀.₂₅, one of the two charges would in time give its carrier to those bands. It stays at the defect here, since this thin cell's gap is wider or its own atoms hold it.", "With the passivant: Other charges were tried only in r²SCAN, which gave none that HSE06 took up. This cell can't show a shallow level.", "With the passivant: The defect may have further levels in its own layer's wider gap, since a charge whose orbital lies in the bands of Si₀.₇₅Ge₀.₂₅ can't be kept on it here."], "conventions": "Edges, levels and orbitals count from each functional's own valence edge of Si₀.₇₅Ge₀.₂₅, where that layer comes nearest to the bare defect. A built-in field makes that edge vary with depth, which moves any energy that changes the charge. A binding energy is what it takes to remove the passivant, and a reaction energy is negative where passivation gives energy off. A solid element has its r²SCAN structure, a dense k-mesh, and no spin unless it's Cr, Mn, Fe, Co or Ni. An energy at an edge or at mid-gap has the Fermi level there in Si₀.₇₅Ge₀.₂₅, and each defect in its lowest held charge. Atoms keep their numbers in the clean stack, added ones follow those, and z runs across the layers. Each near atom is at its periodic image nearest the defect, so a bond may cross the cell's edge. An IAO charge is an atom's charge in our DFT code's intrinsic atomic orbitals.", "band_edges_eV": {"HSE06": {"Si₀.₇₅Ge₀.₂₅": {"valence": 0.0, "conduction": 0.91}, "amorphous SiO₂": {"valence": -4.18, "conduction": 3.29}}, "HISS": {"Si₀.₇₅Ge₀.₂₅": {"valence": 0.0, "conduction": 1.17}, "amorphous SiO₂": {"valence": -4.69, "conduction": 3.85}}, "TASK": {"Si₀.₇₅Ge₀.₂₅": {"valence": 0.0, "conduction": 0.84}, "amorphous SiO₂": {"valence": -3.93, "conduction": 4.56}}, "r²SCAN": {"Si₀.₇₅Ge₀.₂₅": {"valence": 0.0, "conduction": 0.57}, "amorphous SiO₂": {"valence": -3.56, "conduction": 2.8}}, "G₀W₀ from HSE06, in the bulk crystal, on HSE06's scale, with no like correction to the defect's levels": {"known_error": "G₀W₀'s edges aren't shown to be better than the hybrids'. It has no vertex terms or vibrations, its gap of Si is 1.41 eV, or 26% over the 1.12 measured at room temperature, and a start from r²SCAN made seven crystals' gaps 6 to 15% narrower.", "Si₀.₇₅Ge₀.₂₅": {"valence": -0.55, "conduction": 0.63}}}, "reaction_energy_at_mid-gap_eV": {"exchanging atoms with α-rhombohedral B and Si": {"HSE06": -1.12, "HISS": -0.99, "r²SCAN": -0.96}}, "effect on the gap of Si₀.₇₅Ge₀.₂₅": {"bare, it is neutral across the gap; with the passivant, it is neutral across the gap": ["HSE06", "r²SCAN"], "bare, it has a deep level in the gap; with the passivant, it is neutral across the gap": ["HISS"]}, "lowest_held_charges_as_the_Fermi_level_rises_through_that_gap": {"bare": {"HSE06": ["0"], "HISS": ["+1", "0"], "TASK": ["0"], "r²SCAN": ["0"]}, "passivated": {"HSE06": ["0"], "HISS": ["0"], "r²SCAN": ["0"]}}, "charge_transition_levels_eV": {"bare": {"+1/0": {"HSE06": -0.17, "HISS": 0.01, "TASK": -0.55, "r²SCAN": -0.5}}, "passivated": "No deep level was found."}, "agreement_of_the_functionals": {"all_give_the_reaction_with_the_elements_one_sign": true, "all_give_one_effect_on_the_gap": false}, "bare_at_mid-gap_in_HSE06": [{"charge": "0", "net_spin_moment_mu_B": 1, "atoms": [{"atom": "Si112", "bonds_angstrom": {"O195": 1.62, "O199": 1.626, "O151": 1.645}, "bond_angles_degrees": [105.6, 109.5, 112.3], "iao_charge": 1.4, "iao_charge_in_the_clean_stack": 1.59}], "largest_move_of_a_host_atom_angstrom": {"within 5 Å": 0.03, "beyond": 0.02}, "hirshfeld_spins": {"Si112": 0.7}, "hyperfine_couplings_MHz": [{"atom": "Si112", "isotope": "Si-29", "isotropic": -1169.2, "principal_values": [-1281.8, -1113.0, -1112.7]}, {"atom": "O199", "isotope": "O-17", "isotropic": -85.6, "principal_values": [-107.8, -75.2, -73.7]}, {"atom": "O195", "isotope": "O-17", "isotropic": -77.5, "principal_values": [-96.7, -68.5, -67.4]}, {"atom": "O151", "isotope": "O-17", "isotropic": -61.4, "principal_values": [-86.2, -49.5, -48.4]}], "localised_orbitals": [{"eV": -1.12, "spin": "up", "filling": 1.0, "share_on_the_near_atoms": 0.53, "largest_shares": {"Si112": 0.35, "O151": 0.06}}, {"eV": -1.08, "spin": "up", "filling": 1.0, "share_on_the_near_atoms": 0.4, "largest_shares": {"Si112": 0.26, "O151": 0.04, "O199": 0.04}}], "included_correction_for_periodic_images_eV": 0.0}], "passivated_in_HSE06": [{"charge": "0", "net_spin_moment_mu_B": 0, "atoms": [{"atom": "B209", "bonds_angstrom": {"O195": 1.366, "O199": 1.373, "O151": 1.379}, "bond_angles_degrees": [118.5, 120.1, 121.3], "iao_charge": 0.74}], "new_bonds_angstrom": {"O151–B209": 1.38, "O195–B209": 1.37, "O199–B209": 1.37}, "largest_move_of_a_host_atom_angstrom": {"within 5 Å": 0.24, "beyond": 0.11}, "included_correction_for_periodic_images_eV": 0.0, "near_atoms_angstrom": {"B209": [0.0, 0.0, 0.0], "O195": [-0.43, -0.3, -1.26], "O199": [-0.74, 0.84, 0.8], "O151": [1.19, -0.54, 0.44], "Si130": [2.51, -1.29, -0.15], "Si121": [-1.2, -0.87, -2.55], "Si129": [-1.64, 1.67, 1.86], "O164": [2.07, -2.4, -1.24], "O143": [3.44, -0.13, -0.82], "O160": [-0.53, -2.29, 2.7], "O176": [-2.72, -1.18, -2.14], "O185": [-2.74, 0.69, 2.56], "O154": [-0.75, 2.18, 3.11], "O147": [-0.56, -2.24, -3.11], "O145": [-1.15, 0.2, -3.75], "O205": [1.47, -0.67, 3.59], "O189": [-2.36, 2.98, 1.2]}}], "charges_tried_and_not_held_with_the_passivant": {"r²SCAN": {"−2": "an electron lay in the stack's own empty states, wholly or in part"}}, "run_times": ["r²SCAN relaxation in our DFT code, 8 runs (207 to 208 atoms): 37 to 282 s each on 16 vCPUs (AMD EPYC).", "search of the defect's forms with the learned potential PET-MAD, 2 runs (207 atoms): 175 to 266 s each on 16 vCPUs (AMD EPYC).", "r²SCAN single point with a search for lower states in our DFT code, 4 runs (207 to 208 atoms): 97 to 563 s each on 16 vCPUs (AMD EPYC).", "r²SCAN rough single points on the proposed forms in our DFT code, 4 runs (207 atoms): 17 to 107 s each on 16 vCPUs (AMD EPYC, Intel Xeon).", "HSE06 relaxation in our DFT code, 4 runs (207 to 208 atoms): 168 to 451 s each on 16 vCPUs (AMD EPYC).", "HSE06 single point with a search for lower states in our DFT code, 2 runs (207 to 208 atoms): 29 to 34 s each on one H100.", "HSE06 relaxation in our DFT code (207 atoms): 29 s on one H200.", "HSE06 single point with a search for lower states in our DFT code, 3 runs (207 atoms): 29 to 36 s each on one H200.", "HISS single point with a search for lower states in our DFT code, 4 runs (207 to 208 atoms): 42 to 62 s each on one H200.", "TASK single point with a search for lower states in our DFT code, 4 runs (207 to 208 atoms): 91 to 146 s each on 16 vCPUs (AMD EPYC).", "r²SCAN relaxation in our DFT code, 3 runs (207 atoms): 12 to 13 s each on one H100.", "r²SCAN single point with a search for lower states in our DFT code (207 atoms): 11 s on one H100.", "HSE06 relaxation in our DFT code (207 atoms): 14 s on one H100.", "HISS single point with a search for lower states in our DFT code (207 atoms): 59 s on one H100."]}